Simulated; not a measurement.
{"material": "monolayer GeS on TiN(110)", "family": "contacts to monolayer semiconductors", "design": {"channel": "GeS", "contact": "TiN", "face": "(110)"}, "system": "monolayer GeS on TiN(110)", "channel": "GeS", "contact": "TiN", "contact_structure": "rock salt", "contact_face": "(110)", "method": "One unstrained sheet on a slab of the contact, relaxed in r²SCAN+rVV10 by our DFT code, with 0.1 eV of Gaussian smearing, from a structure that the learned potential PET-MAD had chosen and relaxed. The free sheet's HSE06 band edges, with spin–orbit shifts from r²SCAN in VASP, are placed by the electrostatic potential at the sheet's innermost atoms. The values are the cells' weighted mean.", "check_against_measurements": {"summary": "Against published spectra of 18 monolayers on clean conductors (such as those of Bruix et al.), hole barriers were 0.20 eV off (root mean square, and 0.64 at worst), and the change from one channel to another 0.13 eV off, while three monolayer transistors' electron barriers (Xing et al. and Liu et al.) were 0.16 to 0.63 eV under the calculated ones. The change from one contact to another is much less sure: in those spectra it was 0.23 eV off, no better than predicting no change (0.20), and in devices, mostly of thicker flakes that were calculated as one sheet, it was 0.34 eV off against 0.42, a gain that rests on one laboratory's series, with only 5 of 14 large calculated changes measured at half their size or more. One more measured contact gave no result, as its relaxation didn't settle. A later comparison, with one spectrum each of MoSSe, WSSe, PtTe₂, phosphorene, arsenene and PbI₂ (such as that of Sakano et al.), was worse: their hole barriers were 0.38 eV off (0.73 for phosphorene), and a change of channel 0.41 eV, against 0.73 for predicting none. Beyond those, only the dichalcogenides of Mo and W, PtSe₂, InSe and GaSe were compared. The other properties, the metallic compounds and most of the other contacts weren't.", "properties": {"electron barrier": {"bar": "missed, with an error of 0.23 eV in a change of contact in spectra, against 0.20 for predicting no change, though it met the bar in devices and, over all the spectra, for a change of channel", "least_change_taken_as_resolved": "0.45 eV"}, "hole barrier": {"bar": "missed, with an error of 0.23 eV in a change of contact in spectra, against 0.20 for predicting no change, though it met the bar in devices and, over all the spectra, for a change of channel", "least_change_taken_as_resolved": "0.45 eV"}}, "failed": {"a barrier's change between two contacts, against spectra": "an error in a change of 0.23 eV, against a bar of 0.40 and 0.20 for predicting no change, though it beat that against devices"}}, "limits": "This is an ideal, clean and static contact to an undoped sheet, unlike a metal that is evaporated straight onto one. The free sheet's edges are moved rigidly, which leaves out the contact's screening of the gap and the mixing of their states. Barriers read from transistors can be far lower. Only pure Fe, Co and Ni have spin, and no charge density wave is looked for, though a contact's free top layer can relax into one. The sheet can shift one thin slab's work function by up to about 0.3 eV.", "caution": "Some of these results are doubtful; see the notes after them.", "definitions": "The electron barrier is the sheet's conduction edge less the Fermi level, and the hole barrier the Fermi level less its valence edge. The spacing is between the two facing planes of atoms. The work of separation parts the two without letting either relax.", "free_sheet": {"structure": "puckered", "lattice_A": [3.532, 4.607], "ionisation_energy_eV": 5.555, "electron_affinity_eV": 3.155}, "values": {"electron_barrier_eV": 1.409, "hole_barrier_eV": 0.99, "work_function_of_slab_underside_eV": 3.056, "vacuum_level_change_on_adding_sheet_eV": 1.495, "rigid_work_of_separation_J_per_m2": 3.035, "spacing_between_outer_planes_A": 2.057}, "cells": [{"contact_thickness": "6 planes", "contact_strains": [0.0378, -0.0061], "area_A2": 130.19, "weight": 0.5, "values": {"electron_barrier_eV": 1.416, "hole_barrier_eV": 0.983, "work_function_of_slab_underside_eV": 3.01, "vacuum_level_change_on_adding_sheet_eV": 1.55, "rigid_work_of_separation_J_per_m2": 3.004, "spacing_between_outer_planes_A": 2.064}, "largest_force_eV_per_A": 0.023, "structure_from_learned_potential": {"cell_A": [[0.0, 9.213, 0.0], [-14.13, -4.607, 0.0], [0.0, 0.0, 26.923]], "symbols": ["Ge", "Ge", "S", "S", "Ge", "Ge", "S", "S", "Ge", "Ge", "S", "S", "Ge", "Ge", "S", "S", "Ge", "Ge", "S", "S", "Ge", "Ge", "S", "S", "Ge", "Ge", "S", "S", "Ge", "Ge", "S", "S", "Ti", "Ti", "Ti", "Ti", "Ti", "Ti", "Ti", "Ti", "Ti", "Ti", "N", "N", "N", "N", "N", "N", "N", "N", "N", "N", "Ti", "Ti", "Ti", "Ti", "Ti", "Ti", "Ti", "Ti", "Ti", "Ti", "N", "N", "N", "N", "N", "N", "N", "N", "N", "N", "Ti", "Ti", "Ti", "Ti", "Ti", "Ti", "Ti", "Ti", "Ti", "Ti", "N", "N", "N", "N", "N", "N", "N", "N", "N", "N", "Ti", "Ti", "Ti", "Ti", "Ti", "Ti", "Ti", "Ti", "Ti", "Ti", "N", "N", "N", "N", "N", "N", "N", "N", "N", "N", "Ti", "Ti", "Ti", "Ti", "Ti", "Ti", "Ti", "Ti", "Ti", "Ti", "N", "N", "N", "N", "N", "N", "N", "N", "N", "N", "Ti", "Ti", "Ti", "Ti", "Ti", "Ti", "Ti", "Ti", "Ti", "Ti", "N", "N", "N", "N", "N", "N", "N", "N", "N", "N"], "positions_A": [[-24.101, 4.339, 16.635], [-22.424, 6.892, 18.969], [-23.946, 4.995, 18.947], [-22.579, 6.735, 16.331], [-24.189, 8.604, 16.166], [-22.032, 11.27, 19.166], [-23.82, 9.895, 19.188], [-22.263, 12.041, 16.668], [-20.394, 4.82, 16.395], [-18.962, 7.43, 18.805], [-20.489, 5.769, 19.328], [-19.432, 7.298, 16.308], [-20.476, 9.587, 15.784], [-18.633, 11.143, 19.633], [-20.229, 9.502, 19.24], [-18.503, 12.33, 16.282], [-15.529, 4.142, 16.526], [-15.182, 6.655, 19.089], [-16.551, 4.966, 18.337], [-15.271, 7.832, 16.965], [-17.082, 10.231, 16.075], [-15.09, 11.26, 19.583], [-16.876, 9.781, 19.924], [-15.22, 11.222, 17.207], [-12.92, 4.638, 16.64], [-11.422, 6.841, 19.441], [-13.182, 5.27, 18.843], [-11.556, 7.301, 17.084], [-13.343, 8.986, 16.822], [-11.587, 11.191, 19.413], [-13.293, 9.552, 19.146], [-11.819, 11.844, 17.083], [-1.318, 3.85, 14.384], [-0.055, 0.047, 14.319], [-4.22, 3.123, 14.267], [-2.928, -0.78, 14.342], [-7.046, 2.349, 14.374], [-5.628, -1.818, 14.256], [-9.792, 1.323, 14.363], [-8.49, -2.666, 14.315], [-12.733, 0.498, 14.292], [-11.424, -3.472, 14.428], [-0.69, 2.002, 14.265], [-13.423, 2.494, 14.287], [-3.531, 1.133, 14.284], [-2.185, 6.196, 14.386], [-6.358, 0.206, 14.396], [-4.983, 5.279, 14.328], [-9.176, -0.692, 14.242], [-7.707, 4.423, 14.386], [-12.023, -1.591, 14.281], [-10.55, 3.425, 14.359], [-0.747, 6.657, 13.055], [-13.417, -2.077, 12.922], [-3.552, 5.734, 12.952], [-2.125, 1.577, 12.913], [-6.365, 4.85, 12.872], [-4.959, 0.686, 12.938], [-9.156, 3.934, 12.98], [-7.758, -0.215, 12.949], [-12.011, 3.013, 13.021], [-10.608, -1.128, 12.948], [-14.134, -0.012, 12.976], [-12.704, 5.078, 12.962], [-2.785, 3.657, 12.942], [-1.421, 8.733, 12.928], [-5.625, 2.76, 12.912], [-4.242, 7.826, 12.903], [-8.468, 1.841, 12.94], [-7.095, 6.92, 12.916], [-11.301, 0.942, 12.96], [-9.913, 6.001, 12.978], [0.0, 0.0, 11.437], [-12.717, 0.461, 11.437], [-2.826, -0.921, 11.437], [-1.413, 4.146, 11.437], [-5.652, -1.843, 11.437], [-4.239, 3.225, 11.437], [-8.478, -2.764, 11.437], [-7.065, 2.303, 11.437], [-11.304, -3.685, 11.437], [-9.891, 1.382, 11.437], [-13.423, 2.534, 11.411], [-12.01, -1.612, 11.411], [-2.12, 6.219, 11.411], [-0.706, 2.073, 11.411], [-4.946, 5.298, 11.411], [-3.532, 1.152, 11.411], [-7.772, 4.376, 11.411], [-6.358, 0.23, 11.411], [-10.598, 3.455, 11.411], [-9.184, -0.691, 11.411], [-13.423, -2.073, 9.914], [-12.01, 2.994, 9.914], [-2.12, 1.612, 9.914], [-0.706, 6.68, 9.914], [-4.946, 0.691, 9.914], [-3.532, 5.758, 9.914], [-7.772, -0.23, 9.914], [-6.358, 4.837, 9.914], [-10.598, -1.152, 9.914], [-9.184, 3.916, 9.914], [-12.717, -4.146, 9.944], [-11.304, 0.921, 9.944], [-1.413, -0.461, 9.944], [0.0, 4.607, 9.944], [-4.239, -1.382, 9.944], [-2.826, 3.685, 9.944], [-7.065, -2.303, 9.944], [-5.652, 2.764, 9.944], [-9.891, -3.225, 9.944], [-8.478, 1.843, 9.944], [-12.717, 0.461, 8.353], [-11.304, 5.528, 8.353], [-1.413, 4.146, 8.353], [0.0, 9.213, 8.353], [-4.239, 3.225, 8.353], [-2.826, 8.292, 8.353], [-7.065, 2.303, 8.353], [-5.652, 7.371, 8.353], [-9.891, 1.382, 8.353], [-8.478, 6.449, 8.353], [-12.01, -1.612, 8.419], [-10.598, 3.455, 8.419], [-0.706, 2.073, 8.419], [-13.423, 2.534, 8.419], [-3.532, 1.152, 8.419], [-2.12, 6.219, 8.419], [-6.358, 0.23, 8.419], [-4.946, 5.298, 8.419], [-9.184, -0.691, 8.419], [-7.772, 4.376, 8.419], [-12.01, 2.994, 7.141], [-10.598, -1.152, 7.141], [-0.706, 6.68, 7.141], [-13.423, -2.073, 7.141], [-3.532, 5.758, 7.141], [-2.12, 1.612, 7.141], [-6.358, 4.837, 7.141], [-4.946, 0.691, 7.141], [-9.184, 3.916, 7.141], [-7.772, -0.23, 7.141], [-11.304, 0.921, 7.0], [-9.891, 5.989, 7.0], [0.0, 4.607, 7.0], [-12.717, 5.067, 7.0], [-2.826, 3.685, 7.0], [-1.413, 8.753, 7.0], [-5.652, 2.764, 7.0], [-4.239, 7.831, 7.0], [-8.478, 1.843, 7.0], [-7.065, 6.91, 7.0]]}, "structure_after_dft": {"cell_A": [[0.0, 9.213, 0.0], [-14.13, -4.607, 0.0], [0.0, 0.0, 26.923]], "symbols": ["Ge", "Ge", "S", "S", "Ge", "Ge", "S", "S", "Ge", "Ge", "S", "S", "Ge", "Ge", "S", "S", "Ge", "Ge", "S", "S", "Ge", "Ge", "S", "S", "Ge", "Ge", "S", "S", "Ge", "Ge", "S", "S", "Ti", "Ti", "Ti", "Ti", "Ti", "Ti", "Ti", "Ti", "Ti", "Ti", "N", "N", "N", "N", "N", "N", "N", "N", "N", "N", "Ti", "Ti", "Ti", "Ti", "Ti", "Ti", "Ti", "Ti", "Ti", "Ti", "N", "N", "N", "N", "N", "N", "N", "N", "N", "N", "Ti", "Ti", "Ti", "Ti", "Ti", "Ti", "Ti", "Ti", "Ti", "Ti", "N", "N", "N", "N", "N", "N", "N", "N", "N", "N", "Ti", "Ti", "Ti", "Ti", "Ti", "Ti", "Ti", "Ti", "Ti", "Ti", "N", "N", "N", "N", "N", "N", "N", "N", "N", "N", "Ti", "Ti", "Ti", "Ti", "Ti", "Ti", "Ti", "Ti", "Ti", "Ti", "N", "N", "N", "N", "N", "N", "N", "N", "N", "N", "Ti", "Ti", "Ti", "Ti", "Ti", "Ti", "Ti", "Ti", "Ti", "Ti", "N", "N", "N", "N", "N", "N", "N", "N", "N", "N"], "positions_A": [[-24.239, 4.403, 16.684], [-22.45, 7.024, 18.885], [-24.016, 5.143, 18.941], [-22.637, 6.812, 16.304], [-24.217, 8.693, 16.106], [-22.168, 11.307, 19.138], [-23.927, 9.877, 19.111], [-22.393, 12.096, 16.689], [-20.474, 4.771, 16.377], [-19.027, 7.504, 18.752], [-20.542, 5.903, 19.377], [-19.482, 7.4, 16.305], [-20.52, 9.666, 15.744], [-18.744, 11.286, 19.44], [-20.356, 9.626, 19.105], [-18.523, 12.371, 16.29], [-15.616, 4.274, 16.508], [-15.29, 6.754, 19.066], [-16.684, 5.094, 18.285], [-15.333, 7.92, 16.926], [-17.075, 10.275, 16.081], [-15.203, 11.383, 19.553], [-17.021, 9.887, 19.714], [-15.218, 11.362, 17.188], [-12.925, 4.763, 16.654], [-11.519, 6.824, 19.561], [-13.299, 5.31, 18.859], [-11.697, 7.443, 17.263], [-13.412, 9.106, 16.881], [-11.66, 11.333, 19.411], [-13.394, 9.688, 19.176], [-11.833, 11.967, 17.089], [-1.32, 3.872, 14.349], [-0.068, 0.097, 14.29], [-4.194, 3.058, 14.283], [-2.925, -0.79, 14.32], [-7.062, 2.313, 14.352], [-5.635, -1.801, 14.262], [-9.774, 1.254, 14.376], [-8.509, -2.628, 14.336], [-12.688, 0.406, 14.305], [-11.414, -3.478, 14.349], [-0.689, 2.012, 14.276], [-13.426, 2.517, 14.276], [-3.542, 1.148, 14.271], [-2.191, 6.211, 14.362], [-6.374, 0.215, 14.384], [-4.995, 5.287, 14.307], [-9.168, -0.68, 14.24], [-7.693, 4.393, 14.345], [-12.018, -1.578, 14.293], [-10.563, 3.441, 14.321], [-0.712, 6.657, 13.074], [-13.425, -2.066, 12.918], [-3.553, 5.751, 12.949], [-2.122, 1.591, 12.908], [-6.363, 4.852, 12.873], [-4.948, 0.672, 12.926], [-9.164, 3.92, 12.97], [-7.775, -0.21, 12.915], [-12.021, 2.988, 13.051], [-10.601, -1.139, 12.926], [-14.131, -0.01, 12.96], [-12.716, 5.077, 12.94], [-2.799, 3.669, 12.94], [-1.421, 8.737, 12.932], [-5.626, 2.758, 12.924], [-4.257, 7.825, 12.905], [-8.471, 1.843, 12.926], [-7.097, 6.916, 12.914], [-11.289, 0.936, 12.963], [-9.9, 6.003, 12.962], [0.0, 0.0, 11.454], [-12.717, 0.461, 11.454], [-2.826, -0.921, 11.454], [-1.413, 4.146, 11.454], [-5.652, -1.843, 11.454], [-4.239, 3.225, 11.454], [-8.478, -2.764, 11.454], [-7.065, 2.303, 11.454], [-11.304, -3.685, 11.454], [-9.891, 1.382, 11.454], [-13.423, 2.534, 11.414], [-12.01, -1.612, 11.414], [-2.12, 6.219, 11.414], [-0.706, 2.073, 11.414], [-4.946, 5.298, 11.414], [-3.532, 1.152, 11.414], [-7.772, 4.376, 11.414], [-6.358, 0.23, 11.414], [-10.598, 3.455, 11.414], [-9.184, -0.691, 11.414], [-13.423, -2.073, 9.927], [-12.01, 2.994, 9.927], [-2.12, 1.612, 9.927], [-0.706, 6.68, 9.927], [-4.946, 0.691, 9.927], [-3.532, 5.758, 9.927], [-7.772, -0.23, 9.927], [-6.358, 4.837, 9.927], [-10.598, -1.152, 9.927], [-9.184, 3.916, 9.927], [-12.717, -4.146, 9.948], [-11.304, 0.921, 9.948], [-1.413, -0.461, 9.948], [0.0, 4.607, 9.948], [-4.239, -1.382, 9.948], [-2.826, 3.685, 9.948], [-7.065, -2.303, 9.948], [-5.652, 2.764, 9.948], [-9.891, -3.225, 9.948], [-8.478, 1.843, 9.948], [-12.717, 0.461, 8.346], [-11.304, 5.528, 8.346], [-1.413, 4.146, 8.346], [0.0, 9.213, 8.346], [-4.239, 3.225, 8.346], [-2.826, 8.292, 8.346], [-7.065, 2.303, 8.346], [-5.652, 7.371, 8.346], [-9.891, 1.382, 8.346], [-8.478, 6.449, 8.346], [-12.01, -1.612, 8.435], [-10.598, 3.455, 8.435], [-0.706, 2.073, 8.435], [-13.423, 2.534, 8.435], [-3.532, 1.152, 8.435], [-2.12, 6.219, 8.435], [-6.358, 0.23, 8.435], [-4.946, 5.298, 8.435], [-9.184, -0.691, 8.435], [-7.772, 4.376, 8.435], [-12.01, 2.994, 7.137], [-10.598, -1.152, 7.137], [-0.706, 6.68, 7.137], [-13.423, -2.073, 7.137], [-3.532, 5.758, 7.137], [-2.12, 1.612, 7.137], [-6.358, 4.837, 7.137], [-4.946, 0.691, 7.137], [-9.184, 3.916, 7.137], [-7.772, -0.23, 7.137], [-11.304, 0.921, 7.019], [-9.891, 5.989, 7.019], [0.0, 4.607, 7.019], [-12.717, 5.067, 7.019], [-2.826, 3.685, 7.019], [-1.413, 8.753, 7.019], [-5.652, 2.764, 7.019], [-4.239, 7.831, 7.019], [-8.478, 1.843, 7.019], [-7.065, 6.91, 7.019]]}}, {"contact_thickness": "7 planes", "contact_strains": [0.0378, -0.0061], "area_A2": 130.19, "weight": 0.5, "values": {"electron_barrier_eV": 1.402, "hole_barrier_eV": 0.998, "work_function_of_slab_underside_eV": 3.102, "vacuum_level_change_on_adding_sheet_eV": 1.441, "rigid_work_of_separation_J_per_m2": 3.067, "spacing_between_outer_planes_A": 2.049}, "largest_force_eV_per_A": 0.037, "structure_from_learned_potential": {"cell_A": [[0.0, 9.213, 0.0], [-14.13, -4.607, 0.0], [0.0, 0.0, 28.42]], "symbols": ["Ge", "Ge", "S", "S", "Ge", "Ge", "S", "S", "Ge", "Ge", "S", "S", "Ge", "Ge", "S", "S", "Ge", "Ge", "S", "S", "Ge", "Ge", "S", "S", "Ge", "Ge", "S", "S", "Ge", "Ge", "S", "S", "Ti", "Ti", "Ti", "Ti", "Ti", "Ti", "Ti", "Ti", "Ti", "Ti", "N", "N", "N", "N", "N", "N", "N", "N", "N", "N", "Ti", "Ti", "Ti", "Ti", "Ti", "Ti", "Ti", "Ti", "Ti", "Ti", "N", "N", "N", "N", "N", "N", "N", "N", "N", "N", "Ti", "Ti", "Ti", "Ti", "Ti", "Ti", "Ti", "Ti", "Ti", "Ti", "N", "N", "N", "N", "N", "N", "N", "N", "N", "N", "Ti", "Ti", "Ti", "Ti", "Ti", "Ti", "Ti", "Ti", "Ti", "Ti", "N", "N", "N", "N", "N", "N", "N", "N", "N", "N", "Ti", "Ti", "Ti", "Ti", "Ti", "Ti", "Ti", "Ti", "Ti", "Ti", "N", "N", "N", "N", "N", "N", "N", "N", "N", "N", "Ti", "Ti", "Ti", "Ti", "Ti", "Ti", "Ti", "Ti", "Ti", "Ti", "N", "N", "N", "N", "N", "N", "N", "N", "N", "N", "Ti", "Ti", "Ti", "Ti", "Ti", "Ti", "Ti", "Ti", "Ti", "Ti", "N", "N", "N", "N", "N", "N", "N", "N", "N", "N"], "positions_A": [[-24.096, 4.337, 18.13], [-22.422, 6.888, 20.464], [-23.945, 4.99, 20.442], [-22.578, 6.735, 17.827], [-24.19, 8.602, 17.66], [-22.027, 11.266, 20.662], [-23.814, 9.891, 20.682], [-22.259, 12.041, 18.163], [-20.393, 4.818, 17.891], [-18.96, 7.426, 20.3], [-20.488, 5.765, 20.821], [-19.432, 7.3, 17.804], [-20.476, 9.587, 17.278], [-18.625, 11.136, 21.128], [-20.225, 9.498, 20.74], [-18.503, 12.328, 17.778], [-15.527, 4.138, 18.023], [-15.179, 6.651, 20.585], [-16.548, 4.962, 19.834], [-15.266, 7.825, 18.46], [-17.084, 10.229, 17.565], [-15.087, 11.253, 21.077], [-16.871, 9.772, 21.42], [-15.221, 11.217, 18.702], [-12.921, 4.634, 18.137], [-11.416, 6.837, 20.931], [-13.178, 5.266, 20.339], [-11.55, 7.295, 18.572], [-13.339, 8.981, 18.314], [-11.586, 11.186, 20.908], [-13.29, 9.546, 20.638], [-11.818, 11.841, 18.578], [-1.315, 3.842, 15.883], [-0.054, 0.043, 15.815], [-4.218, 3.118, 15.763], [-2.928, -0.778, 15.839], [-7.045, 2.347, 15.871], [-5.628, -1.815, 15.75], [-9.791, 1.322, 15.86], [-8.491, -2.662, 15.81], [-12.735, 0.5, 15.786], [-11.427, -3.464, 15.932], [-0.688, 2.0, 15.759], [-13.423, 2.495, 15.78], [-3.53, 1.134, 15.779], [-2.187, 6.197, 15.88], [-6.357, 0.207, 15.892], [-4.985, 5.28, 15.822], [-9.177, -0.692, 15.737], [-7.706, 4.423, 15.881], [-12.025, -1.588, 15.775], [-10.548, 3.424, 15.854], [-0.752, 6.657, 14.551], [-13.416, -2.078, 14.413], [-3.556, 5.734, 14.445], [-2.123, 1.574, 14.405], [-6.366, 4.85, 14.367], [-4.959, 0.685, 14.43], [-9.151, 3.934, 14.475], [-7.756, -0.213, 14.442], [-12.006, 3.015, 14.519], [-10.609, -1.126, 14.44], [-14.136, -0.012, 14.476], [-12.702, 5.078, 14.462], [-2.783, 3.657, 14.442], [-1.42, 8.732, 14.426], [-5.625, 2.76, 14.41], [-4.242, 7.826, 14.4], [-8.467, 1.842, 14.438], [-7.096, 6.922, 14.415], [-11.301, 0.944, 14.459], [-9.914, 6.001, 14.479], [0.0, 0.0, 12.931], [-12.717, 0.461, 12.931], [-2.826, -0.921, 12.931], [-1.413, 4.146, 12.931], [-5.652, -1.843, 12.931], [-4.239, 3.225, 12.931], [-8.478, -2.764, 12.931], [-7.065, 2.303, 12.931], [-11.304, -3.685, 12.931], [-9.891, 1.382, 12.931], [-13.423, 2.534, 12.899], [-12.01, -1.612, 12.899], [-2.12, 6.219, 12.899], [-0.706, 2.073, 12.899], [-4.946, 5.298, 12.899], [-3.532, 1.152, 12.899], [-7.772, 4.376, 12.899], [-6.358, 0.23, 12.899], [-10.598, 3.455, 12.899], [-9.184, -0.691, 12.899], [-13.423, -2.073, 11.426], [-12.01, 2.994, 11.426], [-2.12, 1.612, 11.426], [-0.706, 6.68, 11.426], [-4.946, 0.691, 11.426], [-3.532, 5.758, 11.426], [-7.772, -0.23, 11.426], [-6.358, 4.837, 11.426], [-10.598, -1.152, 11.426], [-9.184, 3.916, 11.426], [-12.717, -4.146, 11.426], [-11.304, 0.921, 11.426], [-1.413, -0.461, 11.426], [0.0, 4.607, 11.426], [-4.239, -1.382, 11.426], [-2.826, 3.685, 11.426], [-7.065, -2.303, 11.426], [-5.652, 2.764, 11.426], [-9.891, -3.225, 11.426], [-8.478, 1.843, 11.426], [-12.717, 0.461, 9.914], [-11.304, 5.528, 9.914], [-1.413, 4.146, 9.914], [0.0, 9.213, 9.914], [-4.239, 3.225, 9.914], [-2.826, 8.292, 9.914], [-7.065, 2.303, 9.914], [-5.652, 7.371, 9.914], [-9.891, 1.382, 9.914], [-8.478, 6.449, 9.914], [-12.01, -1.612, 9.944], [-10.598, 3.455, 9.944], [-0.706, 2.073, 9.944], [-13.423, 2.534, 9.944], [-3.532, 1.152, 9.944], [-2.12, 6.219, 9.944], [-6.358, 0.23, 9.944], [-4.946, 5.298, 9.944], [-9.184, -0.691, 9.944], [-7.772, 4.376, 9.944], [-12.01, 2.994, 8.352], [-10.598, -1.152, 8.352], [-0.706, 6.68, 8.352], [-13.423, -2.073, 8.352], [-3.532, 5.758, 8.352], [-2.12, 1.612, 8.352], [-6.358, 4.837, 8.352], [-4.946, 0.691, 8.352], [-9.184, 3.916, 8.352], [-7.772, -0.23, 8.352], [-11.304, 0.921, 8.42], [-9.891, 5.989, 8.42], [0.0, 4.607, 8.42], [-12.717, 5.067, 8.42], [-2.826, 3.685, 8.42], [-1.413, 8.753, 8.42], [-5.652, 2.764, 8.42], [-4.239, 7.831, 8.42], [-8.478, 1.843, 8.42], [-7.065, 6.91, 8.42], [-11.304, -3.685, 7.142], [-9.891, 1.382, 7.142], [0.0, 0.0, 7.142], [-12.717, 0.461, 7.142], [-2.826, -0.921, 7.142], [-1.413, 4.146, 7.142], [-5.652, -1.843, 7.142], [-4.239, 3.225, 7.142], [-8.478, -2.764, 7.142], [-7.065, 2.303, 7.142], [-10.598, 3.455, 7.0], [-9.184, -0.691, 7.0], [-13.423, 2.534, 7.0], [-12.01, -1.612, 7.0], [-2.12, 6.219, 7.0], [-0.706, 2.073, 7.0], [-4.946, 5.298, 7.0], [-3.532, 1.152, 7.0], [-7.772, 4.376, 7.0], [-6.358, 0.23, 7.0]]}, "structure_after_dft": {"cell_A": [[0.0, 9.213, 0.0], [-14.13, -4.607, 0.0], [0.0, 0.0, 28.42]], "symbols": ["Ge", "Ge", "S", "S", "Ge", "Ge", "S", "S", "Ge", "Ge", "S", "S", "Ge", "Ge", "S", "S", "Ge", "Ge", "S", "S", "Ge", "Ge", "S", "S", "Ge", "Ge", "S", "S", "Ge", "Ge", "S", "S", "Ti", "Ti", "Ti", "Ti", "Ti", "Ti", "Ti", "Ti", "Ti", "Ti", "N", "N", "N", "N", "N", "N", "N", "N", "N", "N", "Ti", "Ti", "Ti", "Ti", "Ti", "Ti", "Ti", "Ti", "Ti", "Ti", "N", "N", "N", "N", "N", "N", "N", "N", "N", "N", "Ti", "Ti", "Ti", "Ti", "Ti", "Ti", "Ti", "Ti", "Ti", "Ti", "N", "N", "N", "N", "N", "N", "N", "N", "N", "N", "Ti", "Ti", "Ti", "Ti", "Ti", "Ti", "Ti", "Ti", "Ti", "Ti", "N", "N", "N", "N", "N", "N", "N", "N", "N", "N", "Ti", "Ti", "Ti", "Ti", "Ti", "Ti", "Ti", "Ti", "Ti", "Ti", "N", "N", "N", "N", "N", "N", "N", "N", "N", "N", "Ti", "Ti", "Ti", "Ti", "Ti", "Ti", "Ti", "Ti", "Ti", "Ti", "N", "N", "N", "N", "N", "N", "N", "N", "N", "N", "Ti", "Ti", "Ti", "Ti", "Ti", "Ti", "Ti", "Ti", "Ti", "Ti", "N", "N", "N", "N", "N", "N", "N", "N", "N", "N"], "positions_A": [[-24.204, 4.388, 18.172], [-22.44, 6.992, 20.404], [-23.998, 5.107, 20.438], [-22.632, 6.805, 17.801], [-24.204, 8.682, 17.582], [-22.127, 11.276, 20.638], [-23.887, 9.855, 20.59], [-22.354, 12.098, 18.178], [-20.465, 4.766, 17.863], [-19.012, 7.464, 20.262], [-20.532, 5.87, 20.88], [-19.489, 7.404, 17.8], [-20.515, 9.655, 17.227], [-18.708, 11.228, 20.968], [-20.328, 9.579, 20.638], [-18.52, 12.35, 17.782], [-15.605, 4.223, 18.008], [-15.26, 6.711, 20.563], [-16.657, 5.047, 19.794], [-15.313, 7.87, 18.42], [-17.107, 10.248, 17.52], [-15.174, 11.328, 21.033], [-16.987, 9.829, 21.23], [-15.231, 11.304, 18.67], [-12.917, 4.711, 18.14], [-11.483, 6.807, 21.012], [-13.264, 5.277, 20.341], [-11.656, 7.399, 18.703], [-13.397, 9.054, 18.352], [-11.648, 11.293, 20.892], [-13.365, 9.635, 20.644], [-11.812, 11.927, 18.569], [-1.316, 3.859, 15.855], [-0.063, 0.081, 15.785], [-4.188, 3.041, 15.783], [-2.928, -0.781, 15.816], [-7.058, 2.311, 15.862], [-5.632, -1.801, 15.757], [-9.765, 1.26, 15.876], [-8.516, -2.614, 15.831], [-12.699, 0.43, 15.794], [-11.426, -3.457, 15.868], [-0.686, 2.005, 15.752], [-13.425, 2.513, 15.758], [-3.539, 1.144, 15.77], [-2.19, 6.21, 15.84], [-6.373, 0.21, 15.874], [-4.997, 5.295, 15.81], [-9.168, -0.681, 15.733], [-7.684, 4.38, 15.845], [-12.022, -1.572, 15.77], [-10.557, 3.429, 15.808], [-0.732, 6.655, 14.556], [-13.422, -2.065, 14.395], [-3.57, 5.738, 14.411], [-2.126, 1.583, 14.381], [-6.358, 4.848, 14.338], [-4.959, 0.677, 14.395], [-9.142, 3.923, 14.442], [-7.769, -0.21, 14.386], [-12.004, 2.992, 14.536], [-10.599, -1.127, 14.401], [-14.134, -0.012, 14.456], [-12.711, 5.083, 14.44], [-2.798, 3.663, 14.44], [-1.424, 8.736, 14.423], [-5.624, 2.756, 14.419], [-4.258, 7.826, 14.4], [-8.465, 1.842, 14.422], [-7.099, 6.917, 14.412], [-11.286, 0.938, 14.457], [-9.903, 6.006, 14.464], [0.0, 0.0, 12.947], [-12.717, 0.461, 12.947], [-2.826, -0.921, 12.947], [-1.413, 4.146, 12.947], [-5.652, -1.843, 12.947], [-4.239, 3.225, 12.947], [-8.478, -2.764, 12.947], [-7.065, 2.303, 12.947], [-11.304, -3.685, 12.947], [-9.891, 1.382, 12.947], [-13.423, 2.534, 12.896], [-12.01, -1.612, 12.896], [-2.12, 6.219, 12.896], [-0.706, 2.073, 12.896], [-4.946, 5.298, 12.896], [-3.532, 1.152, 12.896], [-7.772, 4.376, 12.896], [-6.358, 0.23, 12.896], [-10.598, 3.455, 12.896], [-9.184, -0.691, 12.896], [-13.423, -2.073, 11.43], [-12.01, 2.994, 11.43], [-2.12, 1.612, 11.43], [-0.706, 6.68, 11.43], [-4.946, 0.691, 11.43], [-3.532, 5.758, 11.43], [-7.772, -0.23, 11.43], [-6.358, 4.837, 11.43], [-10.598, -1.152, 11.43], [-9.184, 3.916, 11.43], [-12.717, -4.146, 11.431], [-11.304, 0.921, 11.431], [-1.413, -0.461, 11.431], [0.0, 4.607, 11.431], [-4.239, -1.382, 11.431], [-2.826, 3.685, 11.431], [-7.065, -2.303, 11.431], [-5.652, 2.764, 11.431], [-9.891, -3.225, 11.431], [-8.478, 1.843, 11.431], [-12.717, 0.461, 9.93], [-11.304, 5.528, 9.93], [-1.413, 4.146, 9.93], [0.0, 9.213, 9.93], [-4.239, 3.225, 9.93], [-2.826, 8.292, 9.93], [-7.065, 2.303, 9.93], [-5.652, 7.371, 9.93], [-9.891, 1.382, 9.93], [-8.478, 6.449, 9.93], [-12.01, -1.612, 9.956], [-10.598, 3.455, 9.956], [-0.706, 2.073, 9.956], [-13.423, 2.534, 9.956], [-3.532, 1.152, 9.956], [-2.12, 6.219, 9.956], [-6.358, 0.23, 9.956], [-4.946, 5.298, 9.956], [-9.184, -0.691, 9.956], [-7.772, 4.376, 9.956], [-12.01, 2.994, 8.361], [-10.598, -1.152, 8.361], [-0.706, 6.68, 8.361], [-13.423, -2.073, 8.361], [-3.532, 5.758, 8.361], [-2.12, 1.612, 8.361], [-6.358, 4.837, 8.361], [-4.946, 0.691, 8.361], [-9.184, 3.916, 8.361], [-7.772, -0.23, 8.361], [-11.304, 0.921, 8.44], [-9.891, 5.989, 8.44], [0.0, 4.607, 8.44], [-12.717, 5.067, 8.44], [-2.826, 3.685, 8.44], [-1.413, 8.753, 8.44], [-5.652, 2.764, 8.44], [-4.239, 7.831, 8.44], [-8.478, 1.843, 8.44], [-7.065, 6.91, 8.44], [-11.304, -3.685, 7.14], [-9.891, 1.382, 7.14], [0.0, 0.0, 7.14], [-12.717, 0.461, 7.14], [-2.826, -0.921, 7.14], [-1.413, 4.146, 7.14], [-5.652, -1.843, 7.14], [-4.239, 3.225, 7.14], [-8.478, -2.764, 7.14], [-7.065, 2.303, 7.14], [-10.598, 3.455, 7.03], [-9.184, -0.691, 7.03], [-13.423, 2.534, 7.03], [-12.01, -1.612, 7.03], [-2.12, 6.219, 7.03], [-0.706, 2.073, 7.03], [-4.946, 5.298, 7.03], [-3.532, 1.152, 7.03], [-7.772, 4.376, 7.03], [-6.358, 0.23, 7.03]]}}], "notes_on_the_results": {"notes": ["in the first cell, the atoms of the sheet's lowest plane lie from 1.43 to 2.57 Å over the contact's top plane, and the barriers are means over places that differ by up to 0.53 eV", "in the second cell, the atoms of the sheet's lowest plane lie from 1.42 to 2.54 Å over the contact's top plane, and the barriers are means over places that differ by up to 0.55 eV", "a bond in the sheet has changed by over 10%, so the barriers only say where the free sheet's edges would lie"]}, "run_times": ["starting structure from the learned potential PET-MAD, 2 runs (152 to 172 atoms): 133 to 189 s each on 16 vCPUs (AMD EPYC).", "r²SCAN+rVV10 relaxation in our DFT code, 2 runs (152 to 172 atoms): 645 to 681 s each on 60 vCPUs (AMD EPYC, Intel Xeon).", "r²SCAN+rVV10 single point in our DFT code, 2 runs (152 to 172 atoms): 198 to 208 s each on 60 vCPUs (AMD EPYC, Intel Xeon).", "r²SCAN+rVV10 single points on the whole and its two parts in our DFT code, 2 runs (152 to 172 atoms): 404 to 497 s each on 60 vCPUs (Intel Xeon)."]}